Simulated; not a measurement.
{"formula": "C14H16N4O3", "space_group": "P-1", "property": "effective masses", "method": {"name": "r²SCAN+rVV10 without spin–orbit coupling or phonons, as the bare bands' conductivity masses, averaged over each edge's carriers at 300 K", "program": "The DFT code and BoltzTraP2 26.3.1"}, "notes": ["A carrier's mass is the harmonic mean over directions.", "The distance to the next band is the least at one k-point, among the states within 0.1 eV of the edge.", "A density-of-states mass gives the effective density of states at 300 K, and can lie under the conductivity mass where a band isn't parabolic.", "Values are capped at 50 mₑ. A heavier mass is only rough, and the interpolation's noise can make it far too light.", "Coordinates of k are in the reciprocal axes of the conventional cell.", "The remaining notes are on the crystal's structure and ground state.", "In a crystal of molecules, the gap in r²SCAN+rVV10 was typically 35 to 45% narrower than by G₀W₀ in our tests."], "structure": {"cell": {"a": 6.795, "b": 9.956, "c": 10.382, "alpha": 104.43, "beta": 113.84, "gamma": 88.8}, "sites": [["C", "2i", 0.0024, 0.1569, 0.1861], ["C", "2i", 0.1151, 0.7292, 0.2132], ["C", "2i", 0.1602, 0.629, 0.303], ["C", "2i", 0.1597, 0.4904, 0.2394], ["C", "2i", 0.2103, 0.6758, 0.4566], ["C", "2i", 0.2116, 0.2458, 0.2373], ["C", "2i", 0.2461, 0.427, 0.4599], ["C", "2i", 0.2511, 0.5681, 0.5313], ["C", "2i", 0.3052, 0.5954, 0.6816], ["C", "2i", 0.3304, 0.3655, 0.6708], ["C", "2i", 0.358, 0.1184, 0.6726], ["C", "2i", 0.4089, 0.1519, 0.9211], ["C", "2i", 0.4286, 0.2965, 0.8999], ["C", "2i", 0.4649, 0.0568, 0.8025], ["H", "2i", 0.0337, 0.8486, 0.7219], ["H", "2i", 0.0188, 0.0512, 0.1315], ["H", "2i", 0.129, 0.8017, 0.8919], ["H", "2i", 0.1221, 0.454, 0.1238], ["H", "2i", 0.1671, 0.8627, 0.3922], ["H", "2i", 0.2456, 0.2509, 0.1446], ["H", "2i", 0.1893, 0.0765, 0.6074], ["H", "2i", 0.2432, 0.1248, 0.9029], ["H", "2i", 0.3464, 0.2052, 0.3136], ["H", "2i", 0.3157, 0.7025, 0.7435], ["H", "2i", 0.3237, 0.3685, 0.9322], ["H", "2i", 0.3602, 0.9365, 0.1639], ["H", "2i", 0.4058, 0.6542, 0.041], ["H", "2i", 0.4052, 0.9483, 0.7743], ["H", "2i", 0.4404, 0.1027, 0.5997], ["H", "2i", 0.4841, 0.8541, 0.9695], ["O", "2i", 0.0684, 0.6964, 0.0821], ["O", "2i", 0.1285, 0.8615, 0.2858], ["O", "2i", 0.2186, 0.8023, 0.5214], ["N", "2i", 0.2031, 0.3914, 0.3127], ["N", "2i", 0.2833, 0.3262, 0.5267], ["N", "2i", 0.346, 0.4993, 0.7527], ["N", "2i", 0.3675, 0.2671, 0.7419]], "relaxed_in": "r²SCAN+rVV10", "starting_structure": "a measured one from the Crystallography Open Database"}, "values": {"electron_mass_mₑ": 5.8, "electron_masses_by_direction_mₑ": {"at 2° from a": 3.0, "at 17° from the normal to the ab plane": 5.9, "at 2° from the normal to the ac plane": "over 50"}, "electron_density_of_states_mass_mₑ": 5.1, "effective_density_of_conduction_states_at_300_K_per_cm3": 2.9e+20, "conduction_bottom_at": "zone-boundary point k = (0, 0.5, 0)", "distance_to_the_next_conduction_band_eV": 0.38, "hole_mass_mₑ": 20, "hole_masses_by_direction_mₑ": {"at 10° from [111]": 10, "at 11° from [1−11]": 25, "at 4° from a": "over 50"}, "hole_density_of_states_mass_mₑ": 12, "effective_density_of_valence_states_at_300_K_per_cm3": 1.1e+21, "valence_top_at": "zone-boundary point k = (0, 0.5, 0)", "distance_to_the_next_valence_band_eV": 0.01}, "ground_state": {"method": "r²SCAN+rVV10", "program": "dft", "energy_above_hull_meV_per_atom": 162, "magnetic_order": "none"}, "notes_on_the_results": {"notes": ["Electrons, whose edge lies at the zone-boundary point k = (0, 0.5, 0): 2.97 mₑ at 2° from a, 5.92 at 17° from the normal to the ab plane and 70 at 2° from the normal to the ac plane, with a harmonic mean of 5.77. Their density-of-states mass, with all bands and valleys, is 5.12 mₑ. At the edge's own wavevector, the next band lies 0.57 eV higher. Among the states within 0.1 eV of the edge, that vertical distance falls to about 0.38 eV.", "Holes, whose edge lies at the zone-boundary point k = (0, 0.5, 0): 10.4 mₑ at 10° from [111], 24.9 at 11° from [1−11] and 99 at 4° from a, with a harmonic mean of 20.5. Their density-of-states mass, with all bands and valleys, is 12.1 mₑ. At the edge's own wavevector, the next band lies 0.09 eV lower. Among the states within 0.1 eV of the edge, that vertical distance falls to about 0.01 eV.", "The remaining notes are on the crystal's structure and ground state.", "Its volume ends 8% smaller than in the measured structure from which it began. The calculation leaves out thermal and zero-point expansion."], "on_the_method": {"known_error": "We have no test on crystals of molecules or on bands as narrow as its electrons' and holes', whose masses depend strongly on the functional, and whose real carriers often hop as small polarons."}}, "run_times": {"this_property": ["r²SCAN+rVV10 single point with band energies, 6 runs (74 atoms, 16 k-points): from 8 s (bands at 1 k-point) to 99 s (bands at 320 k-points) on 16 vCPUs (AMD EPYC), summing to 3.7 min.", "BoltzTraP2, band interpolation and Boltzmann transport (74 atoms, 4 bands, 321 irreducible k-points): 4 s on 4 vCPUs (AMD EPYC).", "Together these used 60 vCPU-minutes."]}}